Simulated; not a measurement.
{"formula": "NiIrSi2", "space_group": "Pmm2", "property": "relaxed structure and formation energy", "method": {"name": "r²SCAN", "program": "our DFT code", "known_error": "On alloys and other crystals with few anions or none in our tests, it missed measured formation enthalpies by 0.05 eV per atom and volumes by 1.5% on average. Its competing phases and elements may have used any of our builds. Put on one zero, their energies agreed within 0.13 meV per atom in nine of ten, but about one magnetic run in fifty ended in another state."}, "notes": ["A learned potential took the relaxation's first steps, and DFT finished it. No distortion of lower symmetry was looked for, except any that an order of spins or orbitals brings, so the crystal may be unstable against one.", "The values with spin–orbit coupling rest on a further run, with no atom moved. All the others leave it out. In our tests on six compounds, our DFT code and VASP differed by 0.01 eV per atom on average in the coupling's effect on the formation energy.", "The hull is built from a list of measured and predicted phases of these elements, in the same method. Most of those were relaxed by a learned potential and then loosely by DFT, which in a few left the potential's cell as it was.", "In our tests the cohesive energies of 22 transition metals missed by 0.4 eV per atom on average, and a compound carries its elements' errors in proportion.", "The states at the Fermi level are averaged over about 0.1 eV.", "A label such as Si1 counts that element's sites, in the structure's order.", "The formation energy is relative to ferromagnetic fcc Ni, fcc Ir and diamond Si."], "values": {"formation_energy_eV_per_atom": -0.499, "energy_above_hull_meV_per_atom": 140, "cohesive_energy_eV_per_atom": 5.78, "band_gap_eV": 0.0, "states_at_fermi_level_per_eV_per_atom": 0.29, "unenhanced_sommerfeld_coefficient_mJ_per_K2_per_mol_of_atoms": 0.68, "density_g_per_cm3": 10.22, "volume_Å3_per_atom": 12.47, "magnetic_order": "none", "formation_energy_with_spin_orbit_eV_per_atom": -0.484, "band_gap_with_spin_orbit_eV": 0.0, "states_at_fermi_level_with_spin_orbit_per_eV_per_atom": 0.29, "dimensions_of_bonding": 3, "is_polar": true, "nearest_neighbours_Å": {"Ni–Si": 2.29, "Ir–Si": 2.45}, "neighbours": {"Ni": "6 Si (1 at 2.29, 4 at 2.39 and 1 at 2.64 Å), 4 Ir at 2.84 Å and 2 Ni at 2.91 Å [distorted cuboctahedron]", "Ir": "6 Si (4 at 2.45, 1 at 2.46 and 1 at 2.47 Å), 4 Ni at 2.84 Å and 2 Ir at 2.91 Å [cuboctahedron]", "Si1": "2 Ni at 2.29 and 2.64 Å, 4 Ir at 2.45 Å and 4 Si at 2.74 Å", "Si2": "4 Ni at 2.39 Å, 2 Ir at 2.46 and 2.47 Å and 4 Si at 2.74 Å"}, "lowest_mixture_of_other_formulas": [{"formula": "Ni5Ir7Si12", "space_group": "P1", "share_of_atoms": 0.857, "formation_energy_eV_per_atom": -0.665, "structure_is_from": "our own calculations"}, {"formula": "NiSi", "space_group": "Pnma", "share_of_atoms": 0.143, "formation_energy_eV_per_atom": -0.475, "structure_is_from": "the Materials Project"}], "energy_above_that_mixture_meV_per_atom": 140}, "structure": {"cell": {"a": 2.908, "b": 3.475, "c": 4.936}, "sites": [["Ni", "1a", 0, 0, 0], ["Ir", "1d", 0.5, 0.5, 0.3469], ["Si", "1a", 0, 0, 0.5357], ["Si", "1d", 0.5, 0.5, 0.848]], "relaxed_in": "r²SCAN", "before_relaxation": {"source": "a calculated one from the Alexandria database", "space_group": "Pmm2", "cell": {"a": 2.936, "b": 3.505, "c": 4.981}, "sites": [["Ni", "1a", 0, 0, 0], ["Ir", "1d", 0.5, 0.5, 0.3477], ["Si", "1a", 0, 0, 0.535], ["Si", "1d", 0.5, 0.5, 0.8482]]}}, "notes_on_the_results": {"notes": ["Another structure of this formula, one from our own calculations in space group Pmn2_1, lies 140 meV per atom below the crystal. That structure has a formation energy of −0.638 eV per atom and 13.2 Å³ per atom, and is listed with 8 atoms in its primitive cell. On its own mesh of k-points, that structure's gap is zero in r²SCAN.", "No lower state came from starting with parallel spins."]}, "run_times": {"relaxation_and_ground_state": ["The learned potential PET-OMat, first guess at the structure, which DFT may not use (4 atoms): 6 s on 4 vCPUs (AMD EPYC).", "Our DFT code, r²SCAN single point, 4 runs (4 atoms): from 7 s (630 k-points, light settings) to 18 s (630 k-points, spin-polarised, light settings) on 4 vCPUs (Intel Xeon), summing to 43 s.", "Our DFT code, r²SCAN relaxation (4 atoms, 720 k-points, 6 steps): 21 s on 4 vCPUs (Intel Xeon).", "Our DFT code, r²SCAN relaxation (4 atoms, 4,160 k-points, 5 steps): 24 s on 16 vCPUs (Intel Xeon).", "Our DFT code, r²SCAN single point with band energies (4 atoms, 864 k-points, bands at 660 k-points): 33 s on 4 vCPUs (Intel Xeon).", "Our DFT code, r²SCAN single point with density of states (4 atoms, 3,400 k-points): 45 s on 4 vCPUs (Intel Xeon).", "Our DFT code, r²SCAN+SOC single point with density of states (4 atoms, 3,400 k-points): 32 s on 16 vCPUs (Intel Xeon).", "Together these used 25 vCPU-minutes."]}}